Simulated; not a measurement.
{"formula": "Bi4TeS5", "space_group": "C2/m", "property": "refractive index and optical absorption", "method": {"name": "r²SCAN+rVV10 by independent particles, moved to HSE06's gap, without excitons, local fields, phonons or spin–orbit coupling", "program": "dft", "known_error": "In our test on PbTe, whose gap spin–orbit coupling nearly closes, this method falsely made it a solar cell of 28% efficiency."}, "notes": ["If p, d or f levels of Bi and Te form a band edge, spin–orbit coupling mixes them, which can shrink the spread between polarisations.", "The onsets share the error of HSE06's gap. In our tests on 56 compounds of Tl, Pb or Bi, HSE06 without spin–orbit coupling missed the measured gap by 0.5 eV on average, and was usually too wide.", "The remaining notes are on the crystal's structure and ground state.", "The ground state's two gaps alone don't show whether spin–orbit coupling has inverted the bands.", "Without spin–orbit coupling, the gap in r²SCAN+rVV10 of a compound of Pb, Bi or Po can be far wider than the real one, as it is in PbTe and Bi₂Te₃.", "With spin–orbit coupling a gap in r²SCAN+rVV10 is usually too narrow, unless the bands are inverted, so it needn't be nearer the real one than the gap without."], "caution": "Some of these results are doubtful; see the notes after them.", "structure": {"cell": {"a": 17.809, "b": 4.118, "c": 8.388, "beta": 105.87}, "sites": [["Bi", "4i", 0.186, 0, 0.1182], ["Bi", "4i", 0.4797, 0, 0.7108], ["Te", "2a", 0, 0, 0], ["S", "2c", 0, 0, 0.5], ["S", "4i", 0.338, 0, 0.1209], ["S", "4i", 0.3309, 0, 0.6523]], "relaxed_in": "r²SCAN+rVV10", "starting_structure": "a calculated one from the Alexandria database"}, "values": {"refractive_index_at_long_wavelengths": 4.16, "electronic_permittivity": 17.3, "refractive_index_at_589_nm": 3.79, "refractive_index_at_589_nm_by_polarisation": {"along b": 3.7, "at 6° from c": 3.74, "nearly perpendicular to the bc plane": 4.2}, "birefringence_at_long_wavelengths": 0.711, "birefringence_at_589_nm": 0.505, "abbe_number": null, "onset_of_direct_absorption_at_1_per_μm_eV": 1.15, "onset_above_band_gap_eV": 0.12, "onset_of_direct_absorption_at_10_per_μm_eV": 1.35, "direct_absorption_at_589_nm_per_μm": 59, "efficiency_of_an_ideal_solar_cell_0.5_μm_thick_by_direct_absorption_percent": 29.5}, "ground_state": {"method": "r²SCAN+rVV10", "program": "dft", "energy_above_hull_meV_per_atom": 134, "magnetic_order": "none"}, "notes_on_the_results": {"notes": ["Spin–orbit coupling takes much of HSE06's gap, so this spectrum, which lacks it, may be far from the real one.", "Every transition is moved up by 0.17 eV, which makes the least direct gap 1.03 eV, as in HSE06. That is also its band gap.", "The transition across r²SCAN+rVV10's least direct gap, at Γ, is allowed: its Kane energy 2|p|²/m is 1.83 eV, as a mean over polarisations.", "Some polarisation reaches 1 per μm at 1.06 eV, and at 1.29 eV all of them do, a spread of 0.23 eV. The first polarisation lies at 4° from c and the last nearly perpendicular to the bc plane, 84° apart.", "Up to 8 eV, the mean ε₂, smoothed, has a peak of 25 at 1.9 eV.", "Light of 589 nm lies above the direct gap, so the index there is the real part of a complex one, which we haven't tested and which can change fast with the wavelength. The mean index doesn't rise from 656 nm to 486, where it is 4.72 and 3.51, so it has no Abbe number.", "Sunlight (AM1.5G) offers 46.7 mA/cm² above the band gap of 1.03 eV, of which a film 500 nm thick on a mirror, with no reflection at its front, absorbs 43.5. With only the radiative loss of a perfect absorber with that gap, a film's efficiency would be 29.5%.", "Spin–orbit coupling, which is left out, narrows the least direct gap by 0.72 eV, and may move the onsets by as much. A solar cell's efficiency could be far from this one.", "Spin–orbit coupling may invert these bands, which would make this spectrum's edge false."]}, "run_times": {"this_property": ["HSE06 single point with band energies (10 atoms, 80 k-points, bands at 6 k-points): 30 s on 16 vCPUs (AMD EPYC).", "r²SCAN+rVV10 single point with independent-particle optics, 2 runs (10 atoms, 135 k-points): 13 s (1 k-point for the optics, 17 empty bands) and 3.0 min (53 empty bands) on 16 vCPUs (AMD EPYC).", "Together these used 59 vCPU-minutes."]}}